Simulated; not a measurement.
{"material": "amorphous Zn₀.₆Zr₀.₄O₁.₄ on 4H-SiC", "family": "amorphous insulators on GaN and silicon carbide", "design": {"channel": "4H-SiC", "host": "Zn", "guest": "Zr", "share": 0.4, "nitrogen": 0}, "what": "one periodic stack of amorphous Zn₀.₆Zr₀.₄O₁.₄ and 4H-SiC(0001), with two interfaces", "formula": "Zn27Zr18C120H24O75Si120", "method": "Quenched from the melt with the learned potential PET-MAD, and partly relaxed in r²SCAN with the channel's inner planes held. The barriers use this stack's line-up, HSE06 edges for the channel, and dielectric-dependent PBE0 edges for the vibrating glass. The channel is two mirrored halves, whose backs are capped with hydrogen and face each other across a gap.", "check_against_measurements": {"summary": "Barriers for holes were compared with 18 photoemission values from three groups, mostly of simple oxides on GaN. A change of insulator within one group's values was 0.63 eV off, against 1.03 eV for predicting no change, but among the metal oxides alone it was hardly better than predicting no change. Barriers for electrons failed the same check (1.6 eV off, no better than no change), and oxynitrides, the interface's own dipole and the other properties are unchecked.", "properties": {"barrier for holes": {"bar": "missed, with an error in a change of 0.63 eV, where 0.5 was allowed and predicting no change gives 1.03", "least_change_taken_as_resolved": "0.65 eV"}}, "failed": {"barrier for electrons": "an error in a change of 1.63 eV, against a bar of 0.50 and 1.60 for predicting no change"}}, "known_limit": "Against 12 measured cases on GaN and SiC, ten of this method's conduction edges were within about 0.8 eV, as often high as low. MgO's was about 3 eV too low, and that of an oxide of Al and Ti 1.5 eV too high. So a change in the barrier for electrons between insulators was no better than predicting none.", "caveats": ["By our own rule, a cell is partly crystallised if its cations' strongest Bragg peak is over half a perfect crystal's. Glassy ones have 0.15 to 0.4 of it, and some lie between.", "The hybrid's gaps of these glasses can miss those of real films by about 2 eV either way. Silica's is 9.9 eV against a measured 8.9 (Afanas'ev and Stesmans, 2000), and MgO's barriers on GaN are 2.3 eV for holes and 0.1 for electrons, against a measured 1.2 and 2.8 (Supardan and colleagues, 2019)."], "quench_ps": 13.8, "partly_crystallised": false, "strongest_bragg_peak_of_the_cations": 0.347, "barriers_ev": {"electrons": -0.818, "holes": 2.266}, "r2scan_gap_at_one_k_point_ev": 1.639, "largest_force_left_ev_angstrom": 0.056, "structure_from_learned_potential": {"lattice_angstrom": [[9.228, 5.328, 0.0], [-9.228, 5.328, 0.0], [0.0, 0.0, 45.996]], "sites_fractional": [["Si", 0.0006, 0.5045, 0.5962], ["Si", 0.1705, 0.84, 0.5968], ["Si", 0.0016, 0.0055, 0.5956], ["Si", 0.1702, 0.3408, 0.5957], ["Si", 0.3367, 0.6737, 0.5966], ["Si", 0.3358, 0.1725, 0.5948], ["Si", 0.5039, 0.5088, 0.5969], ["Si", 0.669, 0.8392, 0.5955], ["Si", 0.5011, 0.007, 0.5959], ["Si", 0.6692, 0.3427, 0.5961], ["Si", 0.838, 0.6733, 0.5964], ["Si", 0.8366, 0.175, 0.596], ["C", 0.1688, 0.6713, 0.583], ["C", 0.3349, 0.0052, 0.5818], ["C", 0.1685, 0.1721, 0.5821], ["C", 0.3373, 0.5072, 0.5827], ["C", 0.5017, 0.8393, 0.5826], ["C", 0.5023, 0.3407, 0.5824], ["C", 0.6706, 0.6724, 0.5824], ["C", 0.835, 0.0061, 0.5822], ["C", 0.6686, 0.1741, 0.5827], ["C", 0.8357, 0.506, 0.5823], ["C", 0.0029, 0.8387, 0.5827], ["C", 0.0029, 0.3395, 0.582], ["Si", 0.167, 0.6673, 0.5416], ["Si", 0.3333, 0.0005, 0.5411], ["Si", 0.1667, 0.1675, 0.5411], ["Si", 0.3341, 0.5014, 0.5414], ["Si", 0.4999, 0.8342, 0.5413], ["Si", 0.5005, 0.3348, 0.5412], ["Si", 0.6673, 0.6674, 0.5413], ["Si", 0.8335, 0.001, 0.5412], ["Si", 0.6669, 0.1679, 0.5414], ["Si", 0.8337, 0.5009, 0.5412], ["Si", 0.0004, 0.834, 0.5414], ["Si", 0.0005, 0.3343, 0.5412], ["C", 0.1667, 0.5, 0.5275], ["C", 0.3333, 0.8333, 0.5275], ["C", 0.1667, 1.0, 0.5275], ["C", 0.3333, 0.3333, 0.5275], ["C", 0.5, 0.6667, 0.5275], ["C", 0.5, 0.1667, 0.5275], ["C", 0.6667, 0.5, 0.5275], ["C", 0.8333, 0.8333, 0.5275], ["C", 0.6667, 1.0, 0.5275], ["C", 0.8333, 0.3333, 0.5275], ["C", 0.0, 0.6667, 0.5275], ["C", 0.0, 0.1667, 0.5275], ["Si", 0.1667, 0.5, 0.4863], ["Si", 0.3333, 0.8333, 0.4863], ["Si", 0.1667, 1.0, 0.4863], ["Si", 0.3333, 0.3333, 0.4863], ["Si", 0.5, 0.6667, 0.4863], ["Si", 0.5, 0.1667, 0.4863], ["Si", 0.6667, 0.5, 0.4863], ["Si", 0.8333, 0.8333, 0.4863], ["Si", 0.6667, 1.0, 0.4863], ["Si", 0.8333, 0.3333, 0.4863], ["Si", 0.0, 0.6667, 0.4863], ["Si", 0.0, 0.1667, 0.4863], ["C", 0.1667, 0.6667, 0.4726], ["C", 0.3333, 0.0, 0.4726], ["C", 0.1667, 0.1667, 0.4726], ["C", 0.3333, 0.5, 0.4726], ["C", 0.5, 0.8333, 0.4726], ["C", 0.5, 0.3333, 0.4726], ["C", 0.6667, 0.6667, 0.4726], ["C", 0.8333, 0.0, 0.4726], ["C", 0.6667, 0.1667, 0.4726], ["C", 0.8333, 0.5, 0.4726], ["C", 0.0, 0.8333, 0.4726], ["C", 0.0, 0.3333, 0.4726], ["Si", 0.1667, 0.6667, 0.4316], ["Si", 0.3333, 0.0, 0.4316], ["Si", 0.1667, 0.1667, 0.4316], ["Si", 0.3333, 0.5, 0.4316], ["Si", 0.5, 0.8333, 0.4316], ["Si", 0.5, 0.3333, 0.4316], ["Si", 0.6667, 0.6667, 0.4316], ["Si", 0.8333, 0.0, 0.4316], ["Si", 0.6667, 0.1667, 0.4316], ["Si", 0.8333, 0.5, 0.4316], ["Si", 0.0, 0.8333, 0.4316], ["Si", 0.0, 0.3333, 0.4316], ["C", 1.0, 0.5, 0.418], ["C", 0.1667, 0.8333, 0.418], ["C", 0.0, 0.0, 0.418], ["C", 0.1667, 0.3333, 0.418], ["C", 0.3333, 0.6667, 0.418], ["C", 0.3333, 0.1667, 0.418], ["C", 0.5, 0.5, 0.418], ["C", 0.6667, 0.8333, 0.418], ["C", 0.5, 1.0, 0.418], ["C", 0.6667, 0.3333, 0.418], ["C", 0.8333, 0.6667, 0.418], ["C", 0.8333, 0.1667, 0.418], ["Si", 1.0, 0.5, 0.3768], ["Si", 0.1667, 0.8333, 0.3768], ["Si", 0.0, 0.0, 0.3768], ["Si", 0.1667, 0.3333, 0.3768], ["Si", 0.3333, 0.6667, 0.3768], ["Si", 0.3333, 0.1667, 0.3768], ["Si", 0.5, 0.5, 0.3768], ["Si", 0.6667, 0.8333, 0.3768], ["Si", 0.5, 1.0, 0.3768], ["Si", 0.6667, 0.3333, 0.3768], ["Si", 0.8333, 0.6667, 0.3768], ["Si", 0.8333, 0.1667, 0.3768], ["C", 0.1667, 0.6667, 0.3631], ["C", 0.3333, 0.0, 0.3631], ["C", 0.1667, 0.1667, 0.3631], ["C", 0.3333, 0.5, 0.3631], ["C", 0.5, 0.8333, 0.3631], ["C", 0.5, 0.3333, 0.3631], ["C", 0.6667, 0.6667, 0.3631], ["C", 0.8333, 0.0, 0.3631], ["C", 0.6667, 0.1667, 0.3631], ["C", 0.8333, 0.5, 0.3631], ["C", 0.0, 0.8333, 0.3631], ["C", 0.0, 0.3333, 0.3631], ["H", 0.1667, 0.6667, 0.3399], ["H", 0.3333, 0.0, 0.3399], ["H", 0.1667, 0.1667, 0.3399], ["H", 0.3333, 0.5, 0.3399], ["H", 0.5, 0.8333, 0.3399], ["H", 0.5, 0.3333, 0.3399], ["H", 0.6667, 0.6667, 0.3399], ["H", 0.8333, 0.0, 0.3399], ["H", 0.6667, 0.1667, 0.3399], ["H", 0.8333, 0.5, 0.3399], ["H", 0.0, 0.8333, 0.3399], ["H", 0.0, 0.3333, 0.3399], ["Si", 0.0033, 0.5013, 0.9989], ["Si", 0.1675, 0.833, 0.9995], ["Si", 0.0031, 0.0014, 0.9996], ["Si", 0.1674, 0.3337, 0.9991], ["Si", 0.3338, 0.6676, 0.0002], ["Si", 0.3349, 0.168, 0.0], ["Si", 0.5015, 0.5004, 0.0004], ["Si", 0.667, 0.8332, 1.0], ["Si", 0.5022, 0.0014, 0.9996], ["Si", 0.6669, 0.3334, 0.9999], ["Si", 0.8354, 0.6684, 0.9996], ["Si", 0.834, 0.1686, 0.9995], ["C", 0.1674, 0.6672, 0.0137], ["C", 0.3351, 0.0004, 0.013], ["C", 0.1675, 0.1677, 0.0135], ["C", 0.3333, 0.4997, 0.0132], ["C", 0.5018, 0.8347, 0.0136], ["C", 0.5012, 0.3339, 0.0138], ["C", 0.6687, 0.6682, 0.0137], ["C", 0.8348, 0.0011, 0.0128], ["C", 0.668, 0.1672, 0.0137], ["C", 0.8351, 0.5013, 0.0127], ["C", 0.0012, 0.8347, 0.0135], ["C", 0.001, 0.3335, 0.0132], ["Si", 0.1666, 0.6667, 0.0545], ["Si", 0.3337, 1.0, 0.0544], ["Si", 0.1666, 0.1669, 0.0545], ["Si", 0.3329, 0.4996, 0.0545], ["Si", 0.5004, 0.8337, 0.0546], ["Si", 0.5002, 0.3333, 0.0547], ["Si", 0.6672, 0.6671, 0.0547], ["Si", 0.8336, 0.0002, 0.0543], ["Si", 0.6669, 0.1667, 0.0546], ["Si", 0.8338, 0.5004, 0.0542], ["Si", 0.0001, 0.8336, 0.0545], ["Si", 0.0002, 0.3334, 0.0544], ["C", 0.1667, 0.5, 0.0683], ["C", 0.3333, 0.8333, 0.0683], ["C", 0.1667, 1.0, 0.0683], ["C", 0.3333, 0.3333, 0.0683], ["C", 0.5, 0.6667, 0.0683], ["C", 0.5, 0.1667, 0.0683], ["C", 0.6667, 0.5, 0.0683], ["C", 0.8333, 0.8333, 0.0683], ["C", 0.6667, 1.0, 0.0683], ["C", 0.8333, 0.3333, 0.0683], ["C", 0.0, 0.6667, 0.0683], ["C", 0.0, 0.1667, 0.0683], ["Si", 0.1667, 0.5, 0.1095], ["Si", 0.3333, 0.8333, 0.1095], ["Si", 0.1667, 1.0, 0.1095], ["Si", 0.3333, 0.3333, 0.1095], ["Si", 0.5, 0.6667, 0.1095], ["Si", 0.5, 0.1667, 0.1095], ["Si", 0.6667, 0.5, 0.1095], ["Si", 0.8333, 0.8333, 0.1095], ["Si", 0.6667, 1.0, 0.1095], ["Si", 0.8333, 0.3333, 0.1095], ["Si", 0.0, 0.6667, 0.1095], ["Si", 0.0, 0.1667, 0.1095], ["C", 0.1667, 0.6667, 0.1232], ["C", 0.3333, 0.0, 0.1232], ["C", 0.1667, 0.1667, 0.1232], ["C", 0.3333, 0.5, 0.1232], ["C", 0.5, 0.8333, 0.1232], ["C", 0.5, 0.3333, 0.1232], ["C", 0.6667, 0.6667, 0.1232], ["C", 0.8333, 0.0, 0.1232], ["C", 0.6667, 0.1667, 0.1232], ["C", 0.8333, 0.5, 0.1232], ["C", 0.0, 0.8333, 0.1232], ["C", 0.0, 0.3333, 0.1232], ["Si", 0.1667, 0.6667, 0.1642], ["Si", 0.3333, 0.0, 0.1642], ["Si", 0.1667, 0.1667, 0.1642], ["Si", 0.3333, 0.5, 0.1642], ["Si", 0.5, 0.8333, 0.1642], ["Si", 0.5, 0.3333, 0.1642], ["Si", 0.6667, 0.6667, 0.1642], ["Si", 0.8333, 0.0, 0.1642], ["Si", 0.6667, 0.1667, 0.1642], ["Si", 0.8333, 0.5, 0.1642], ["Si", 0.0, 0.8333, 0.1642], ["Si", 0.0, 0.3333, 0.1642], ["C", 1.0, 0.5, 0.1778], ["C", 0.1667, 0.8333, 0.1778], ["C", 0.0, 0.0, 0.1778], ["C", 0.1667, 0.3333, 0.1778], ["C", 0.3333, 0.6667, 0.1778], ["C", 0.3333, 0.1667, 0.1778], ["C", 0.5, 0.5, 0.1778], ["C", 0.6667, 0.8333, 0.1778], ["C", 0.5, 1.0, 0.1778], ["C", 0.6667, 0.3333, 0.1778], ["C", 0.8333, 0.6667, 0.1778], ["C", 0.8333, 0.1667, 0.1778], ["Si", 1.0, 0.5, 0.219], ["Si", 0.1667, 0.8333, 0.219], ["Si", 0.0, 0.0, 0.219], ["Si", 0.1667, 0.3333, 0.219], ["Si", 0.3333, 0.6667, 0.219], ["Si", 0.3333, 0.1667, 0.219], ["Si", 0.5, 0.5, 0.219], ["Si", 0.6667, 0.8333, 0.219], ["Si", 0.5, 1.0, 0.219], ["Si", 0.6667, 0.3333, 0.219], ["Si", 0.8333, 0.6667, 0.219], ["Si", 0.8333, 0.1667, 0.219], ["C", 0.1667, 0.6667, 0.2327], ["C", 0.3333, 0.0, 0.2327], ["C", 0.1667, 0.1667, 0.2327], ["C", 0.3333, 0.5, 0.2327], ["C", 0.5, 0.8333, 0.2327], ["C", 0.5, 0.3333, 0.2327], ["C", 0.6667, 0.6667, 0.2327], ["C", 0.8333, 0.0, 0.2327], ["C", 0.6667, 0.1667, 0.2327], ["C", 0.8333, 0.5, 0.2327], ["C", 0.0, 0.8333, 0.2327], ["C", 0.0, 0.3333, 0.2327], ["H", 0.1667, 0.6667, 0.2559], ["H", 0.3333, 0.0, 0.2559], ["H", 0.1667, 0.1667, 0.2559], ["H", 0.3333, 0.5, 0.2559], ["H", 0.5, 0.8333, 0.2559], ["H", 0.5, 0.3333, 0.2559], ["H", 0.6667, 0.6667, 0.2559], ["H", 0.8333, 0.0, 0.2559], ["H", 0.6667, 0.1667, 0.2559], ["H", 0.8333, 0.5, 0.2559], ["H", 0.0, 0.8333, 0.2559], ["H", 0.0, 0.3333, 0.2559], ["O", 0.8035, 0.6898, 0.7433], ["Zn", 0.8305, 0.0099, 0.649], ["Zn", 0.6041, 0.575, 0.7637], ["Zr", 0.3222, 0.98, 0.8845], ["Zn", 0.3404, 0.9337, 0.7491], ["O", 0.4925, 0.0157, 0.6314], ["O", 0.5148, 0.6792, 0.9136], ["O", 0.0141, 0.1768, 0.9174], ["Zr", 0.3787, 0.0535, 0.8184], ["O", 0.6597, 0.4939, 0.9079], ["O", 0.1776, 0.3465, 0.6314], ["Zn", 0.646, 0.171, 0.7769], ["O", 0.837, 0.8288, 0.9184], ["O", 0.9921, 0.6683, 0.9041], ["Zr", 0.5031, 0.3434, 0.8815], ["Zn", 0.8574, 0.3411, 0.6585], ["Zn", 0.8369, 0.4926, 0.8915], ["O", 0.6668, 0.3548, 0.6322], ["O", 0.8302, 0.1667, 0.9631], ["Zr", 0.6532, 0.1868, 0.9337], ["O", 0.3558, 0.0275, 0.6854], ["O", 0.6665, 0.8327, 0.9635], ["O", 0.4135, 0.6945, 0.8522], ["O", 0.4986, 0.1682, 0.9041], ["O", 0.1641, 0.6912, 0.6803], ["Zn", 0.1856, 0.0186, 0.7028], ["O", 0.2111, 0.5925, 0.7992], ["O", 0.3415, 0.6783, 0.9651], ["O", 0.6314, 0.557, 0.8049], ["O", 0.0424, 0.3903, 0.6857], ["O", 0.4037, 0.9236, 0.7903], ["Zr", 0.8124, 0.5112, 0.7319], ["O", 0.35, 0.5637, 0.6941], ["Zn", 0.0383, 0.579, 0.7829], ["O", 0.1843, 0.2058, 0.6905], ["O", 0.6768, 0.6995, 0.6865], ["O", 0.8364, 0.3296, 0.9126], ["O", 0.9957, 0.5002, 0.632], ["Zr", 0.037, 0.3841, 0.9311], ["Zr", 0.4961, 0.1759, 0.6589], ["Zn", 0.2451, 0.69, 0.8372], ["O", 0.1726, 0.0006, 0.9111], ["Zr", 0.6781, 0.5422, 0.6619], ["Zn", 0.057, 0.8182, 0.8201], ["Zn", 0.4068, 0.7451, 0.7812], ["O", 0.548, 0.2416, 0.8026], ["O", 0.344, 0.8409, 0.9069], ["O", 0.1706, 0.9967, 0.8028], ["O", 0.0055, 0.0048, 0.9633], ["Zr", 0.0134, 0.2205, 0.7123], ["O", 0.8443, 0.0354, 0.6905], ["O", 0.4426, 0.6007, 0.7595], ["Zr", 0.1725, 0.5851, 0.714], ["Zr", 0.8398, 0.0056, 0.9344], ["O", 0.3411, 0.6765, 0.6329], ["O", 0.3483, 0.336, 0.9077], ["O", 0.8228, 0.4041, 0.7751], ["Zn", 0.2963, 0.2908, 0.8305], ["O", 0.3385, 0.1784, 0.6307], ["O", 0.1766, 0.8444, 0.632], ["O", 0.6758, 0.8864, 0.7368], ["O", 0.842, 0.6696, 0.6326], ["Zn", 0.9295, 0.2892, 0.7673], ["Zr", 0.8434, 0.8563, 0.7149], ["Zn", 0.3582, 0.5526, 0.8859], ["Zn", 0.1682, 0.1742, 0.6486], ["O", 0.5115, 0.0029, 0.9635], ["O", 0.9922, 0.0457, 0.7397], ["O", 0.6787, 0.1998, 0.6792], ["O", 0.8223, 0.5173, 0.6886], ["O", 0.9391, 0.6241, 0.8135], ["O", 0.0018, 0.8596, 0.6911], ["Zr", 0.468, 0.8178, 0.9352], ["Zn", 0.5255, 0.6259, 0.8283], ["O", 0.0012, 0.0131, 0.6314], ["O", 0.3441, 0.1645, 0.8542], ["O", 0.221, 0.2767, 0.7939], ["O", 0.3286, 0.172, 0.9648], ["O", 0.5456, 0.0942, 0.7399], ["Zr", 0.7275, 0.448, 0.8139], ["Zn", 0.0227, 0.7389, 0.6604], ["O", 0.8404, 0.1806, 0.6315], ["O", 0.5989, 0.411, 0.7423], ["O", 0.5963, 0.814, 0.8068], ["O", 0.795, 0.1331, 0.7908], ["Zn", 0.5192, 0.7212, 0.6587], ["O", 0.8363, 0.6761, 0.9635], ["Zr", 0.6541, 0.0486, 0.7083], ["O", 0.2127, 0.8483, 0.8473], ["Zn", 0.1427, 0.0985, 0.7703], ["O", 0.5077, 0.3537, 0.6815], ["O", 0.1157, 0.3856, 0.7443], ["O", 0.7043, 0.4128, 0.8563], ["Zn", 0.3595, 0.3964, 0.6892], ["O", 0.2728, 0.0713, 0.7421], ["Zn", 0.7194, 0.9437, 0.777], ["Zr", 0.653, 0.6338, 0.9353], ["O", 0.514, 0.8659, 0.6855], ["O", 0.4913, 0.0246, 0.8515], ["O", 0.5138, 0.5084, 0.9653], ["Zn", 0.2597, 0.4518, 0.7764], ["O", 0.8355, 0.2193, 0.7286], ["O", 0.663, 0.0036, 0.9179], ["O", 0.6616, 0.3197, 0.9647], ["O", 0.1563, 0.8275, 0.9644], ["Zn", 0.1679, 0.509, 0.6515], ["Zn", 0.3383, 0.8529, 0.6602], ["Zn", 0.5472, 0.8963, 0.8388], ["O", 0.0278, 0.6004, 0.7409], ["Zn", 0.4619, 0.2253, 0.7334], ["O", 0.672, 0.844, 0.631], ["Zn", 0.488, 0.7218, 0.7214], ["Zr", 0.2087, 0.1905, 0.9341], ["O", 0.1756, 0.4933, 0.9025], ["Zr", 0.0176, 0.8065, 0.9327], ["O", 0.4306, 0.4537, 0.854], ["O", 0.1633, 0.3276, 0.9629], ["O", 0.3269, 0.7544, 0.7383], ["O", 0.5198, 0.5266, 0.6327], ["O", 0.0129, 0.4973, 0.9639]]}, "structure_after_r2scan": {"lattice_angstrom": [[9.228, 5.328, 0.0], [-9.228, 5.328, 0.0], [0.0, 0.0, 45.996]], "sites_fractional": [["Si", 0.9981, 0.4995, 0.5963], ["Si", 0.1683, 0.8348, 0.5969], ["Si", 0.9998, 0.0007, 0.5955], ["Si", 0.1684, 0.3362, 0.5957], ["Si", 0.3344, 0.6684, 0.5965], ["Si", 0.3338, 0.1676, 0.5947], ["Si", 0.5019, 0.5042, 0.5965], ["Si", 0.6673, 0.8348, 0.5952], ["Si", 0.4991, 0.0013, 0.5956], ["Si", 0.6666, 0.3365, 0.5959], ["Si", 0.8353, 0.6679, 0.5963], ["Si", 0.8348, 0.17, 0.5959], ["C", 0.1667, 0.6669, 0.5831], ["C", 0.333, 0.0006, 0.5818], ["C", 0.167, 0.1681, 0.5822], ["C", 0.3353, 0.5028, 0.5826], ["C", 0.4998, 0.8345, 0.5825], ["C", 0.5004, 0.3363, 0.5825], ["C", 0.6689, 0.6684, 0.5824], ["C", 0.8337, 0.002, 0.5821], ["C", 0.6669, 0.1692, 0.5827], ["C", 0.8333, 0.5011, 0.5824], ["C", 0.001, 0.8342, 0.5829], ["C", 0.0013, 0.3354, 0.5822], ["Si", 0.1667, 0.6665, 0.5416], ["Si", 0.3329, 0.9997, 0.541], ["Si", 0.1665, 0.1668, 0.5411], ["Si", 0.3337, 0.5006, 0.5413], ["Si", 0.4995, 0.8333, 0.5412], ["Si", 0.5002, 0.3341, 0.5412], ["Si", 0.6672, 0.6667, 0.5412], ["Si", 0.8333, 0.0003, 0.5411], ["Si", 0.6667, 0.1672, 0.5413], ["Si", 0.8333, 0.5, 0.5412], ["Si", 0.0001, 0.8332, 0.5414], ["Si", 0.0003, 0.3337, 0.5412], ["C", 0.1667, 0.5, 0.5275], ["C", 0.3333, 0.8333, 0.5275], ["C", 0.1667, 1.0, 0.5275], ["C", 0.3333, 0.3333, 0.5275], ["C", 0.5, 0.6667, 0.5275], ["C", 0.5, 0.1667, 0.5275], ["C", 0.6667, 0.5, 0.5275], ["C", 0.8333, 0.8333, 0.5275], ["C", 0.6667, 1.0, 0.5275], ["C", 0.8333, 0.3333, 0.5275], ["C", 0.0, 0.6667, 0.5275], ["C", 0.0, 0.1667, 0.5275], ["Si", 0.1667, 0.5, 0.4863], ["Si", 0.3333, 0.8333, 0.4863], ["Si", 0.1667, 1.0, 0.4863], ["Si", 0.3333, 0.3333, 0.4863], ["Si", 0.5, 0.6667, 0.4863], ["Si", 0.5, 0.1667, 0.4863], ["Si", 0.6667, 0.5, 0.4863], ["Si", 0.8333, 0.8333, 0.4863], ["Si", 0.6667, 1.0, 0.4863], ["Si", 0.8333, 0.3333, 0.4863], ["Si", 0.0, 0.6667, 0.4863], ["Si", 0.0, 0.1667, 0.4863], ["C", 0.1667, 0.6667, 0.4726], ["C", 0.3333, 0.0, 0.4726], ["C", 0.1667, 0.1667, 0.4726], ["C", 0.3333, 0.5, 0.4726], ["C", 0.5, 0.8333, 0.4726], ["C", 0.5, 0.3333, 0.4726], ["C", 0.6667, 0.6667, 0.4726], ["C", 0.8333, 0.0, 0.4726], ["C", 0.6667, 0.1667, 0.4726], ["C", 0.8333, 0.5, 0.4726], ["C", 0.0, 0.8333, 0.4726], ["C", 0.0, 0.3333, 0.4726], ["Si", 0.1667, 0.6667, 0.4316], ["Si", 0.3333, 0.0, 0.4316], ["Si", 0.1667, 0.1667, 0.4316], ["Si", 0.3333, 0.5, 0.4316], ["Si", 0.5, 0.8333, 0.4316], ["Si", 0.5, 0.3333, 0.4316], ["Si", 0.6667, 0.6667, 0.4316], ["Si", 0.8333, 0.0, 0.4316], ["Si", 0.6667, 0.1667, 0.4316], ["Si", 0.8333, 0.5, 0.4316], ["Si", 0.0, 0.8333, 0.4316], ["Si", 0.0, 0.3333, 0.4316], ["C", 1.0, 0.5, 0.418], ["C", 0.1667, 0.8333, 0.418], ["C", 0.0, 0.0, 0.418], ["C", 0.1667, 0.3333, 0.418], ["C", 0.3333, 0.6667, 0.418], ["C", 0.3333, 0.1667, 0.418], ["C", 0.5, 0.5, 0.418], ["C", 0.6667, 0.8333, 0.418], ["C", 0.5, 1.0, 0.418], ["C", 0.6667, 0.3333, 0.418], ["C", 0.8333, 0.6667, 0.418], ["C", 0.8333, 0.1667, 0.418], ["Si", 1.0, 0.5, 0.3768], ["Si", 0.1667, 0.8333, 0.3768], ["Si", 0.0, 0.0, 0.3768], ["Si", 0.1667, 0.3333, 0.3768], ["Si", 0.3333, 0.6667, 0.3768], ["Si", 0.3333, 0.1667, 0.3768], ["Si", 0.5, 0.5, 0.3768], ["Si", 0.6667, 0.8333, 0.3768], ["Si", 0.5, 1.0, 0.3768], ["Si", 0.6667, 0.3333, 0.3768], ["Si", 0.8333, 0.6667, 0.3768], ["Si", 0.8333, 0.1667, 0.3768], ["C", 0.1667, 0.6667, 0.3631], ["C", 0.3333, 0.0, 0.3631], ["C", 0.1667, 0.1667, 0.3631], ["C", 0.3333, 0.5, 0.3631], ["C", 0.5, 0.8333, 0.3631], ["C", 0.5, 0.3333, 0.3631], ["C", 0.6667, 0.6667, 0.3631], ["C", 0.8333, 0.0, 0.3631], ["C", 0.6667, 0.1667, 0.3631], ["C", 0.8333, 0.5, 0.3631], ["C", 0.0, 0.8333, 0.3631], ["C", 0.0, 0.3333, 0.3631], ["H", 0.1667, 0.6667, 0.3399], ["H", 0.3333, 0.0, 0.3399], ["H", 0.1667, 0.1667, 0.3399], ["H", 0.3333, 0.5, 0.3399], ["H", 0.5, 0.8333, 0.3399], ["H", 0.5, 0.3333, 0.3399], ["H", 0.6667, 0.6667, 0.3399], ["H", 0.8333, 0.0, 0.3399], ["H", 0.6667, 0.1667, 0.3399], ["H", 0.8333, 0.5, 0.3399], ["H", 0.0, 0.8333, 0.3399], ["H", 0.0, 0.3333, 0.3399], ["Si", 0.0006, 0.4984, 0.9992], ["Si", 0.1647, 0.8299, 0.9996], ["Si", 0.0008, 0.9981, 0.9997], ["Si", 0.1652, 0.3308, 0.9993], ["Si", 0.3313, 0.6644, 0.0006], ["Si", 0.3324, 0.1654, 0.0], ["Si", 0.4992, 0.4977, 0.0006], ["Si", 0.6641, 0.8297, 0.0002], ["Si", 0.4993, 0.998, 0.9999], ["Si", 0.6643, 0.33, 0.9999], ["Si", 0.8324, 0.6648, 0.9999], ["Si", 0.8317, 0.166, 0.9996], ["C", 0.1653, 0.6647, 0.0137], ["C", 0.3326, 0.9981, 0.0129], ["C", 0.1654, 0.165, 0.0135], ["C", 0.3314, 0.4971, 0.0133], ["C", 0.4995, 0.8319, 0.0137], ["C", 0.4991, 0.3313, 0.0137], ["C", 0.6664, 0.6654, 0.0138], ["C", 0.8326, 0.9984, 0.0125], ["C", 0.6658, 0.1644, 0.0136], ["C", 0.8326, 0.4981, 0.0127], ["C", 0.9987, 0.8317, 0.0135], ["C", 0.9991, 0.331, 0.0131], ["Si", 0.1662, 0.6662, 0.0546], ["Si", 0.3332, 0.9995, 0.0544], ["Si", 0.1662, 0.1664, 0.0545], ["Si", 0.3325, 0.499, 0.0545], ["Si", 0.5, 0.8332, 0.0547], ["Si", 0.4998, 0.3328, 0.0547], ["Si", 0.6668, 0.6666, 0.0547], ["Si", 0.8332, 0.9998, 0.0543], ["Si", 0.6665, 0.1662, 0.0546], ["Si", 0.8333, 0.4997, 0.0542], ["Si", 0.9997, 0.833, 0.0546], ["Si", 0.9998, 0.3329, 0.0544], ["C", 0.1667, 0.5, 0.0683], ["C", 0.3333, 0.8333, 0.0683], ["C", 0.1667, 1.0, 0.0683], ["C", 0.3333, 0.3333, 0.0683], ["C", 0.5, 0.6667, 0.0683], ["C", 0.5, 0.1667, 0.0683], ["C", 0.6667, 0.5, 0.0683], ["C", 0.8333, 0.8333, 0.0683], ["C", 0.6667, 1.0, 0.0683], ["C", 0.8333, 0.3333, 0.0683], ["C", 0.0, 0.6667, 0.0683], ["C", 0.0, 0.1667, 0.0683], ["Si", 0.1667, 0.5, 0.1095], ["Si", 0.3333, 0.8333, 0.1095], ["Si", 0.1667, 1.0, 0.1095], ["Si", 0.3333, 0.3333, 0.1095], ["Si", 0.5, 0.6667, 0.1095], ["Si", 0.5, 0.1667, 0.1095], ["Si", 0.6667, 0.5, 0.1095], ["Si", 0.8333, 0.8333, 0.1095], ["Si", 0.6667, 1.0, 0.1095], ["Si", 0.8333, 0.3333, 0.1095], ["Si", 0.0, 0.6667, 0.1095], ["Si", 0.0, 0.1667, 0.1095], ["C", 0.1667, 0.6667, 0.1232], ["C", 0.3333, 0.0, 0.1232], ["C", 0.1667, 0.1667, 0.1232], ["C", 0.3333, 0.5, 0.1232], ["C", 0.5, 0.8333, 0.1232], ["C", 0.5, 0.3333, 0.1232], ["C", 0.6667, 0.6667, 0.1232], ["C", 0.8333, 0.0, 0.1232], ["C", 0.6667, 0.1667, 0.1232], ["C", 0.8333, 0.5, 0.1232], ["C", 0.0, 0.8333, 0.1232], ["C", 0.0, 0.3333, 0.1232], ["Si", 0.1667, 0.6667, 0.1642], ["Si", 0.3333, 0.0, 0.1642], ["Si", 0.1667, 0.1667, 0.1642], ["Si", 0.3333, 0.5, 0.1642], ["Si", 0.5, 0.8333, 0.1642], ["Si", 0.5, 0.3333, 0.1642], ["Si", 0.6667, 0.6667, 0.1642], ["Si", 0.8333, 0.0, 0.1642], ["Si", 0.6667, 0.1667, 0.1642], ["Si", 0.8333, 0.5, 0.1642], ["Si", 0.0, 0.8333, 0.1642], ["Si", 0.0, 0.3333, 0.1642], ["C", 1.0, 0.5, 0.1778], ["C", 0.1667, 0.8333, 0.1778], ["C", 0.0, 0.0, 0.1778], ["C", 0.1667, 0.3333, 0.1778], ["C", 0.3333, 0.6667, 0.1778], ["C", 0.3333, 0.1667, 0.1778], ["C", 0.5, 0.5, 0.1778], ["C", 0.6667, 0.8333, 0.1778], ["C", 0.5, 1.0, 0.1778], ["C", 0.6667, 0.3333, 0.1778], ["C", 0.8333, 0.6667, 0.1778], ["C", 0.8333, 0.1667, 0.1778], ["Si", 1.0, 0.5, 0.219], ["Si", 0.1667, 0.8333, 0.219], ["Si", 0.0, 0.0, 0.219], ["Si", 0.1667, 0.3333, 0.219], ["Si", 0.3333, 0.6667, 0.219], ["Si", 0.3333, 0.1667, 0.219], ["Si", 0.5, 0.5, 0.219], ["Si", 0.6667, 0.8333, 0.219], ["Si", 0.5, 1.0, 0.219], ["Si", 0.6667, 0.3333, 0.219], ["Si", 0.8333, 0.6667, 0.219], ["Si", 0.8333, 0.1667, 0.219], ["C", 0.1667, 0.6667, 0.2327], ["C", 0.3333, 0.0, 0.2327], ["C", 0.1667, 0.1667, 0.2327], ["C", 0.3333, 0.5, 0.2327], ["C", 0.5, 0.8333, 0.2327], ["C", 0.5, 0.3333, 0.2327], ["C", 0.6667, 0.6667, 0.2327], ["C", 0.8333, 0.0, 0.2327], ["C", 0.6667, 0.1667, 0.2327], ["C", 0.8333, 0.5, 0.2327], ["C", 0.0, 0.8333, 0.2327], ["C", 0.0, 0.3333, 0.2327], ["H", 0.1667, 0.6667, 0.2559], ["H", 0.3333, 0.0, 0.2559], ["H", 0.1667, 0.1667, 0.2559], ["H", 0.3333, 0.5, 0.2559], ["H", 0.5, 0.8333, 0.2559], ["H", 0.5, 0.3333, 0.2559], ["H", 0.6667, 0.6667, 0.2559], ["H", 0.8333, 0.0, 0.2559], ["H", 0.6667, 0.1667, 0.2559], ["H", 0.8333, 0.5, 0.2559], ["H", 0.0, 0.8333, 0.2559], ["H", 0.0, 0.3333, 0.2559], ["O", 0.7858, 0.6624, 0.743], ["Zn", 0.8286, 0.0017, 0.6485], ["Zn", 0.5878, 0.5479, 0.7635], ["Zr", 0.307, 0.9609, 0.8851], ["Zn", 0.3249, 0.9039, 0.7493], ["O", 0.4894, 0.005, 0.6311], ["O", 0.5086, 0.6699, 0.9138], ["O", 0.0073, 0.1681, 0.9178], ["Zr", 0.3629, 0.0232, 0.8189], ["O", 0.6469, 0.4805, 0.9074], ["O", 0.1748, 0.3396, 0.6316], ["Zn", 0.63, 0.1426, 0.7771], ["O", 0.8298, 0.8208, 0.9185], ["O", 0.9802, 0.6588, 0.9045], ["Zr", 0.4933, 0.3264, 0.8811], ["Zn", 0.8494, 0.3267, 0.6586], ["Zn", 0.8266, 0.4808, 0.892], ["O", 0.6614, 0.3421, 0.6323], ["O", 0.827, 0.1632, 0.9631], ["Zr", 0.6429, 0.1769, 0.9341], ["O", 0.3497, 0.0085, 0.6852], ["O", 0.6618, 0.8265, 0.9636], ["O", 0.395, 0.661, 0.8535], ["O", 0.4853, 0.1522, 0.904], ["O", 0.1544, 0.6664, 0.6798], ["Zn", 0.1747, 0.9933, 0.7017], ["O", 0.1927, 0.561, 0.8005], ["O", 0.3374, 0.6719, 0.9654], ["O", 0.623, 0.5343, 0.8044], ["O", 0.0267, 0.3645, 0.686], ["O", 0.3874, 0.894, 0.7903], ["Zr", 0.7936, 0.4836, 0.7318], ["O", 0.3289, 0.5323, 0.6972], ["Zn", 0.0222, 0.5477, 0.7829], ["O", 0.1739, 0.1827, 0.6908], ["O", 0.6635, 0.678, 0.686], ["O", 0.8263, 0.3185, 0.9129], ["O", 0.9904, 0.4926, 0.6322], ["Zr", 0.0254, 0.3735, 0.9321], ["Zr", 0.4884, 0.1588, 0.6585], ["Zn", 0.2249, 0.656, 0.8392], ["O", 0.1641, 0.991, 0.9115], ["Zr", 0.6706, 0.5241, 0.6611], ["Zn", 0.0418, 0.7858, 0.8212], ["Zn", 0.3849, 0.7126, 0.7819], ["O", 0.5306, 0.2119, 0.8027], ["O", 0.3334, 0.8267, 0.908], ["O", 0.1533, 0.9641, 0.8034], ["O", 0.0022, 0.9987, 0.9631], ["Zr", 0.9997, 0.1928, 0.7123], ["O", 0.8309, 0.0101, 0.6903], ["O", 0.4248, 0.5717, 0.7609], ["Zr", 0.1531, 0.5566, 0.714], ["Zr", 0.8331, 0.9974, 0.9349], ["O", 0.3374, 0.6674, 0.6329], ["O", 0.3388, 0.3311, 0.9067], ["O", 0.8032, 0.3727, 0.7748], ["Zn", 0.2788, 0.2559, 0.8297], ["O", 0.3353, 0.1691, 0.6307], ["O", 0.173, 0.8351, 0.6323], ["O", 0.658, 0.8567, 0.7367], ["O", 0.8359, 0.6584, 0.6327], ["Zn", 0.9104, 0.2557, 0.7675], ["Zr", 0.829, 0.83, 0.7145], ["Zn", 0.3454, 0.5278, 0.8889], ["Zn", 0.1663, 0.1676, 0.6483], ["O", 0.5074, 0.9963, 0.9637], ["O", 0.9757, 0.0175, 0.7397], ["O", 0.6689, 0.1787, 0.6794], ["O", 0.8107, 0.4939, 0.6885], ["O", 0.9251, 0.5914, 0.814], ["O", 0.9893, 0.8323, 0.6915], ["Zr", 0.4633, 0.8093, 0.9358], ["Zn", 0.5081, 0.596, 0.8279], ["O", 0.9993, 0.0061, 0.6314], ["O", 0.3289, 0.1364, 0.8542], ["O", 0.1984, 0.2422, 0.7936], ["O", 0.3247, 0.1686, 0.9646], ["O", 0.5302, 0.0655, 0.7401], ["Zr", 0.7118, 0.4199, 0.814], ["Zn", 0.0154, 0.7176, 0.6593], ["O", 0.8378, 0.1724, 0.6315], ["O", 0.5786, 0.3822, 0.7418], ["O", 0.577, 0.7852, 0.8079], ["O", 0.776, 0.1005, 0.791], ["Zn", 0.5187, 0.7075, 0.6572], ["O", 0.8304, 0.67, 0.9637], ["Zr", 0.6394, 0.0243, 0.7077], ["O", 0.1984, 0.8198, 0.8483], ["Zn", 0.1222, 0.0619, 0.7705], ["O", 0.4995, 0.3379, 0.6805], ["O", 0.0956, 0.3556, 0.7448], ["O", 0.6923, 0.3927, 0.8566], ["Zn", 0.3513, 0.3745, 0.6907], ["O", 0.2543, 0.0382, 0.742], ["Zn", 0.6958, 0.9107, 0.7771], ["Zr", 0.6475, 0.6242, 0.9352], ["O", 0.5005, 0.8394, 0.6853], ["O", 0.4759, 0.9969, 0.8519], ["O", 0.5096, 0.5034, 0.9653], ["Zn", 0.2416, 0.4183, 0.7761], ["O", 0.8196, 0.186, 0.7289], ["O", 0.6568, 0.9954, 0.9182], ["O", 0.6564, 0.3137, 0.9645], ["O", 0.1523, 0.8228, 0.9645], ["Zn", 0.16, 0.4968, 0.6516], ["Zn", 0.3303, 0.8334, 0.6596], ["Zn", 0.5257, 0.8621, 0.8407], ["O", 0.0081, 0.5716, 0.7412], ["Zn", 0.4432, 0.1936, 0.7354], ["O", 0.6702, 0.8375, 0.6307], ["Zn", 0.4706, 0.6962, 0.7216], ["Zr", 0.2019, 0.1831, 0.9344], ["O", 0.1606, 0.4812, 0.9027], ["Zr", 0.0104, 0.7982, 0.9335], ["O", 0.4196, 0.4219, 0.8514], ["O", 0.1584, 0.3215, 0.963], ["O", 0.3076, 0.7234, 0.7389], ["O", 0.5162, 0.5194, 0.6324], ["O", 0.0072, 0.4925, 0.964]]}, "definitions": "The barrier for holes is the channel's valence edge less the insulator's, and that for electrons is the insulator's conduction edge less the channel's. By our own rule, the glass's valence edge passes over one filled level for every 20 anions, which in oxides usually puts it 0.2 to 0.7 eV under the highest, and with nitrogen can put it further. Its conduction edge passes over up to as many empty levels that are spread over fewer than ten atoms.", "run_times": ["r²SCAN and HSE06 on the channel's crystal (8 atoms): 8 s on 16 vCPUs (Intel Xeon).", "melt, quench and vibrations of the glass with PET-MAD, 6 runs (120 atoms): 1,782 to 2,508 s each on 4 vCPUs (AMD EPYC).", "r²SCAN relaxation of the glass in the DFT code, 6 runs (120 atoms): 256 to 1,045 s each on 16 vCPUs (Intel Xeon).", "levels of the glass in the DFT code, once with HSE06 and twice with dielectric-dependent PBE0, 6 runs (120 atoms): 547 to 1,359 s each on 16 vCPUs (Intel Xeon).", "melt and quench of the insulator on the channel with PET-MAD, 10 runs (288 atoms): 636 to 2,735 s each on 16 vCPUs (AMD EPYC, Intel Xeon).", "r²SCAN relaxation of the stack in the DFT code, 10 runs (384 atoms): 266 to 591 s each on 16 vCPUs (Intel Xeon)."]}